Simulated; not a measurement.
{"formula": "PtGa", "space_group": "P2_13", "property": "surface energy and work function", "of": {"face": "(1 1 0)", "termination": "Ga, with PtGa at 0.65 Å beneath it as cut"}, "method": {"name": "r²SCAN on a slab", "program": "dft", "known_error": "In our r²SCAN tests, work functions were 0.2 eV too low on average and up to 0.7 (37 faces of 16 crystals), and five elements' mean surface energies within 21% of measurement; compounds' are untested."}, "notes": ["The surface stress is rough: in our test on one face of a metal, it went from 0.8 to 1.9 N/m with the mesh and the thickness.", "The cut breaks 29.2 Pt–Ga (2.60 to 2.68 Å), 23.4 Ga–Ga (3.05 Å) and 11.7 Pt–Pt (3.03 Å) bonds per nm², for the two new faces together.", "The slab is bare and stoichiometric. A learned potential (PET-OMat) chose its cut and starting positions, from which r²SCAN relaxed it. A reconstruction may have been missed, and no other thickness was tried.", "The values leave out spin–orbit coupling.", "The remaining notes are on the crystal's structure and ground state.", "A real form can lie above another if it is made at high pressure or temperature. DFT can also misrank two forms, as r²SCAN puts rutile above anatase, and hcp Co above bcc."], "structure": {"cell": {"a": 4.919}, "sites": [["Pt", "4a", 0.3511, 0.3511, 0.3511], ["Ga", "4a", 0.657, 0.657, 0.657]], "relaxed_in": "r²SCAN", "starting_structure": "a calculated one from the Materials Project", "slab": {"atoms": 24, "thickness_A": 10.4, "surface_cell": {"a": 4.92, "b": 6.96, "gamma": 90.0}}}, "values": {"surface_energy_J_per_m2": 1.31, "work_function_eV": 4.8, "tensile_surface_stress_averaged_over_directions_N_per_m": 2.4, "outer_atoms_move_out_from_slab_middle_A": {"Ga": -0.11}}, "ground_state": {"method": "r²SCAN", "program": "dft", "energy_above_hull_meV_per_atom": 32, "magnetic_order": "none"}, "notes_on_the_results": {"notes": ["The remaining notes are on the crystal's structure and ground state.", "The crystal lies 32 meV per atom above another structure of this formula, one from Alexandria in space group P6_3/mmc."]}, "run_times": {"this_property": ["The learned potential PET-OMat, first guess at the structure, which DFT may not use (8 atoms): 9 s on 4 vCPUs (AMD EPYC).", "The learned potential PET-OMat, screening and relaxations of candidate slabs, 3 runs (at most 112 atoms): from 51 s (1 face) to 2.1 min (8 faces) on 16 vCPUs (AMD EPYC), summing to 4.6 min.", "r²SCAN relaxation in a fixed cell (24 atoms, 64 k-points, cell with vacuum, 5 steps): 41 s on 16 vCPUs (AMD EPYC).", "r²SCAN single point (24 atoms, 121 k-points, cell with vacuum): 46 s on 16 vCPUs (AMD EPYC).", "r²SCAN single point, 3 runs (8 atoms): from 63 s (1,694 k-points) to 3.0 min (1,672 k-points) on 4 vCPUs, summing to 5.1 min.", "r²SCAN relaxation in a fixed cell, 2 runs (cell with vacuum, 5 steps): 47 s (24 atoms, 48 k-points) and 85 s (40 atoms, 32 k-points) on 16 vCPUs (AMD EPYC).", "r²SCAN single point, 2 runs (cell with vacuum): 49 s (24 atoms, 88 k-points) and 58 s (40 atoms, 55 k-points) on 16 vCPUs (AMD EPYC).", "Together these used 3.0 vCPU-hours.", "These runs were for 3 cuts of its faces together."]}}